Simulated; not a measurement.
{"formula": "TaV2O6", "space_group": "Amm2", "property": "magnetic ground state among collinear orders", "method": {"name": "r²SCAN+U (U = 1 eV on V)", "program": "dft", "known_error": "On oxides and halides with a U in our tests, it told rightly whether a magnet has a net moment or is an antiferromagnet in 158 of 184, missed measured ordered moments by 0.3 μB on average, and gave an order to 10 of 11 that really have none. Its competing phases and elements may have used one too. Put on one zero, their energies agreed within 0.13 meV per atom in nine of ten, but about one magnetic run in fifty ended in another state."}, "notes": ["The moments are spins alone, and a site's is that within a sphere whose radius is about 0.4 of its atom's shortest bond.", "A label such as V1 counts that element's sites, in the structure's order.", "The values with spin–orbit coupling rest on a further run, with no atom moved and the spins started along c. All the others leave it out.", "In our tests on oxides, the gap in r²SCAN with a U missed measured ones by 0.5 eV on average, and was about as often too wide as too narrow.", "With a U, an order of the d orbitals can distort a crystal far more than it really does."], "caution": "Some of these results are doubtful; see the notes after them.", "structure": {"cell": {"a": 9.049, "b": 6.5, "c": 6.526}, "sites": [["Ta", "2a", 0, 0, 0], ["Ta", "2b", 0.5, 0, 0.4671], ["V", "4c", 0.1658, 0, 0.4961], ["V", "4c", 0.3328, 0, 0.9718], ["O", "2a", 0, 0, 0.2915], ["O", "2a", 0, 0, 0.684], ["O", "4c", 0.3346, 0, 0.2878], ["O", "4c", 0.3391, 0, 0.697], ["O", "4e", 0.5, 0.195, 0.9948], ["O", "8f", 0.1686, 0.1967, 0.9867]], "relaxed_in": "r²SCAN+U (U = 1 eV on V)", "starting_structure": "a calculated one from the Alexandria database"}, "values": {"magnetic_order": "ferromagnetic", "kind_of_order_is_decided_in_this_method": true, "net_moment_μB_per_formula_unit": 3.0, "magnetisation_T": 0.36, "site_moments_μB": {"V1": 1.42, "V2": 0.94, "O2": -0.04, "O4": -0.07}, "with_spin_orbit": {"sizes_of_spin_moments_μB": {"V": {"from": 0.94, "to": 1.42}}, "net_spin_moment_μB_per_formula_unit": 3.0}, "without_it_on_the_same_k_points": {"sizes_of_spin_moments_μB": {"V": {"from": 0.94, "to": 1.42}}, "net_spin_moment_μB_per_formula_unit": 3.0}, "list_of_orders": [{"order": "parallel spins", "energy_meV_per_magnetic_atom": 0}, {"order": "spins opposed in all of the V1–V1 pairs at 3.00 Å, none of the V2–V2 pairs at 3.03 Å, none of the V1–V2 pairs at 3.59 Å and none at 3.74 Å", "energy_meV_per_magnetic_atom": 3.8}, {"order": "spins opposed in none of the V1–V1 pairs at 3.00 Å, all of the V2–V2 pairs at 3.03 Å, none of the V1–V2 pairs at 3.59 Å and none at 3.74 Å", "energy_meV_per_magnetic_atom": 5.7}]}, "ground_state": {"method": "r²SCAN+U", "program": "dft", "energy_above_hull_meV_per_atom": 5}, "notes_on_the_results": {"notes": ["By their coarse meshes of k-points, the list's energies can be several meV off.", "The crystal's relaxation began in space group P4_2/mnm with 18 atoms in the primitive cell, and didn't keep that symmetry.", "This is the lowest state found from 28 collinear starts. The list's distances and energies, per V, are from rougher runs with fewer k-points, on the structure relaxed from parallel spins. With the two compared states relaxed and with the full k-points, the best other state of short period (spins opposed in all of the V1–V1 pairs at 3.00 Å, all of V2–V2 at 3.03 Å, none of V1–V2 at 3.59 Å and none at 3.74 Å) lies 7.8 meV per V higher. An order that turns over less often, as with two layers up and two down, lies closer to parallel spins, at +2.8 meV per V with the full k-points, but isn't counted as the best other state. The list leaves out further states, from +9.3 up.", "The electrons with a U may settle in several states, and this is the lowest that a search found in this cell. The orbitals with a U have less symmetry than the starting structure, and the atoms were free to follow. A run that starts from free atoms' orbitals, with high parallel spins, ends instead in a metal. Before DFT's relaxation, which may have begun from a structure that a learned potential had relaxed, that lies 4 meV per atom above the lowest state that a search of the orbitals finds."]}}